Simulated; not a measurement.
{"formula": "La2SbN", "space_group": "P4/nmm", "property": "Bader charges", "method": {"name": "r²SCAN+rVV10, with Bader's analysis of the density", "program": "our DFT code", "known_error": "In our tests on over 100 crystals, our DFT code's and VASP's mean charges of an element differed by 0.01 e in the median, and by about 0.3 e at most, in perchlorates, where our DFT code's match a calculation with all the electrons."}, "notes": ["Sites are numbered by element in the order of the structure's list, and are given only where an element's atoms differ by 0.05 e or more.", "A Bader charge is not an oxidation state: in a salt it's usually smaller, and in an alloy it also counts how the atoms share the space.", "Our own script averages the atoms' charges, and gives any maximum of the density on a bond between two like atoms of a non-metal or metalloid to those atoms.", "Electrons between the atoms, as in an electride, count as an atom's unless the density has a maximum there.", "The values leave out spin–orbit coupling."], "caution": "The crystal's structure or ground state is in some doubt; see the notes after the results.", "structure": {"origin_choice": 2, "cell": {"a": 4.775, "c": 9.41}, "sites": [["La", "2a", 0.75, 0.25, 0], ["La", "2c", 0.25, 0.25, 0.3309], ["Sb", "2c", 0.25, 0.25, 0.7009], ["N", "2c", 0.25, 0.25, 0.0902]], "relaxed_in": "r²SCAN+rVV10", "starting_structure": "a calculated one, made by putting other elements into a structure from the Materials Project or the Crystallography Open Database and relaxing it with the learned potential PET-OMat"}, "values": {"mean_charges_e": {"La": 1.71, "Sb": -1.68, "N": -1.75}, "charges_of_unlike_sites_e": {"La1": 1.75, "La2": 1.68}, "mean_basin_volumes_Å3": {"La": 22.5, "Sb": 47.2, "N": 15.1}}, "ground_state": {"method": "r²SCAN+rVV10", "program": "our DFT code", "energy_above_hull_meV_per_atom": 0, "magnetic_order": "none"}, "notes_on_the_results": {"notes": ["The remaining notes are on the crystal's structure and ground state.", "The ground state's bands, in r²SCAN+rVV10, touch or overlap only slightly, and that functional can close a real gap."]}, "run_times": {"this_property": ["Our DFT code, r²SCAN+rVV10 single point with Bader charges (8 atoms, 432 k-points): 27 s on 4 vCPUs (AMD EPYC)."]}}